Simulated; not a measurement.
{"material": "amorphous Ge₃₄Sb₃₄Te₃₂", "nominal_atomic_percent": {"Ge": 34.0, "Sb": 34.0, "Te": 32.0}, "how_its_cells_were_made": "A learned potential (a NEP) cooled 6 melts of about 100 atoms (starting temperature 1200 K) at 0.7 K/ps, under 0.3 GPa, and another, PET-MAD, annealed them. VASP, in r²SCAN+rVV10 without spin, then relaxed each glass's atoms and volume at 0 K. The melts were cooled under a load, which was chosen to bring six trial glasses near their measured densities. So fast a quench leaves more disorder than a real glass has, and the composition may really crystallise or unmix.", "cells": 6, "density": {"method": "The volume that VASP's r²SCAN+rVV10 gave after the learned potential's quench.", "known_error": "It was about 4% under the measured density in 32 chalcogenide glasses and films.", "g_per_cm3": 5.77}, "thermal_conductivity": {"method": "Calculated by the harmonic theory of Allen and Feldman, in r²SCAN+rVV10 without spin, by our plane-wave PAW DFT code. That relaxed each cell's atoms again at its volume, to 0.003 eV/Å, and found its force constants by perturbation theory, at 300 eV and Γ. They were interpolated to 4×4×4 wavevectors. The long-ranged forces of the Born charges are left out in every cell, where the filled and empty levels at that k-point, which may be a defect's, lie within 0.5 eV, and the levels there are smeared by 0.05 eV. A mode's diffusivity sums its couplings to the others by the heat flux, and we gave that sum's delta function a Gaussian's standard deviation of 0.32 to 0.33 meV, which is four spacings of the lower half of the modes. The modes have Bose–Einstein statistics, and the structure is frozen at every temperature. Anharmonicity, the long free paths of sound waves, any electrons' heat and a film's interfaces are left out.", "known_error": "It usually reads low, and it failed its check on changes. For about 35 chalcogenide glasses and films at room temperature, it gave a median of about 0.75 of the measured value, and 0.6 to 1.15 for eight in ten. Most bulk selenides read about 0.7, as did Ge₂Sb₂Te₅, the best-measured film, while one laboratory's films and two Te-rich glasses mostly read high. It followed the changes among bulk Ge–Ga–Se glasses, but among like tellurides it did worse than assuming none. Other temperatures are unchecked, and many such glasses soften or crystallise below 600 K.", "numerical_tests": "In tests on about ten chalcogenide cells, another k-point moved the value at 300 K by up to 4%, and the recommended 500 eV by about 1% at most. Leaving out the Born charges' forces lowered it by 2 to 6%. VASP's force constants, with our own sum, gave 7% more in one cell. Twice the atoms moved GeSe₂'s by −1 ± 3%.", "at_300_k_w_per_m_k": 0.162, "its_standard_error_over_the_cells": 0.002, "by_cell_at_300_k_w_per_m_k": {"1": 0.158, "2": 0.161, "3": 0.162, "4": 0.165, "5": 0.157, "6": 0.169}, "thermal_diffusivity_at_300_k_mm2_per_s": 0.124, "by_temperature_w_per_m_k": {"100 K": 0.151, "150 K": 0.157, "200 K": 0.16, "250 K": 0.161, "300 K": 0.162, "400 K": 0.162, "500 K": 0.163, "600 K": 0.163}, "notes_on_the_results": {"cautions": ["Cell 2: It had an imaginary mode of 13.3 cm⁻¹ at Γ, and was pushed along that and relaxed again."]}}, "minimum_thermal_conductivity": {"method": "Cahill and Pohl's formula, for comparison, with the speeds of sound from Voigt's averages of VASP's r²SCAN+rVV10 elastic constants. For those a learned potential proposed how the ions follow a strain.", "known_error": "It reads high. For about 35 chalcogenides, the value at 300 K was a median 1.3 times the measured one, and 1.1 to 2.1 for eight in ten. Such cells' Young's moduli average about 14% under the measured ones, so the speeds are probably a little low.", "longitudinal_and_transverse_speeds_km_per_s": [2.7, 1.52], "at_300_k_w_per_m_k": 0.32, "at_high_temperature_w_per_m_k": 0.33}, "thermodynamics": {"method": "Our harmonic sums over the same r²SCAN+rVV10 modes of our DFT code, at constant volume.", "known_error": "They weren't checked against measurements. They leave out anharmonicity, expansion, the glass transition and the configurational entropy.", "heat_capacity_j_per_g_k": {"100 K": 0.181, "150 K": 0.206, "200 K": 0.217, "250 K": 0.222, "300 K": 0.226, "400 K": 0.229, "500 K": 0.23, "600 K": 0.231}, "vibrational_entropy_at_300_k_j_per_k_and_mole_of_atoms": 45.1, "zero_point_energy_mev_per_atom": 21.4}, "vibrations": {"method": "Our sums over the same harmonic r²SCAN+rVV10 modes and Allen–Feldman diffusivities of our DFT code, with the cells pooled. A participation ratio is 1 where all atoms share a mode's energy equally.", "known_error": "They weren't checked against measurements. In four cells of various glasses, VASP's wavenumbers agreed within about 5 cm⁻¹ (root mean square). So small a cell describes the lowest band poorly, and overstates a localised mode's participation ratio.", "columns": ["per cent of the modes", "their mean diffusivity in mm²/s", "per cent of the conductivity at 300 K", "their mean participation ratio at Γ"], "by_wavenumber_per_cm": {"0 to 20": [1.8, 0.646, 9.5, 0.32], "20 to 40": [9.3, 0.309, 24.0, 0.44], "40 to 60": [14.8, 0.223, 27.2, 0.48], "60 to 80": [15.2, 0.166, 20.9, 0.48], "80 to 100": [9.1, 0.099, 7.4, 0.35], "100 to 120": [5.7, 0.055, 2.6, 0.22], "120 to 140": [7.4, 0.048, 2.8, 0.19], "140 to 160": [9.6, 0.036, 2.8, 0.2], "160 to 180": [6.9, 0.021, 1.2, 0.14], "180 to 200": [6.2, 0.015, 0.7, 0.09], "200 to 220": [5.5, 0.013, 0.5, 0.08], "220 to 240": [4.1, 0.008, 0.2, 0.06], "240 to 260": [2.3, 0.006, 0.1, 0.06], "260 to 280": [1.7, 0.003, 0.0, 0.05], "280 to 300": [0.3, 0.001, 0.0, 0.04]}}, "run_times": ["r²SCAN+rVV10 relaxation, perturbation theory and Allen–Feldman sums in our DFT code, 6 runs (100 atoms): 905 to 1,897 s each on 16 vCPUs (AMD EPYC)."]}